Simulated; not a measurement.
{"formula": "W3Te2Se4", "space_group": "P-6m2", "property": "point defect", "of": {"defect": "F on Se's site", "site": ["Se", "2g", 0, 0, 0.4079]}, "method": {"name": "HSE06 supercell at one k-point, with the atoms held where r²SCAN+rVV10 left them after a search in PBEsol, and corrected for its size", "program": "VASP 6.6.1, with our DFT code for the band gap and the permittivities, our DFT code for the step to the valence-band top, and pydefect 0.10.1 for the correction", "known_error": "Twenty donors' levels were 0.13 eV from measured ones on average, but the eight deeper than 0.1 eV were 0.3 off and the worst 1.2. Any check of this hybrid's levels against measurement, here or in the notes, used r²SCAN's step from the supercell's highest filled level to the valence-band top. None was repeated with the hybrid's own step, which is used here. That step is calculated in our DFT code, and is taken to be the same in VASP."}, "notes": ["Charges from +1 to −1 were calculated, in a supercell of 81 atoms whose images lie 10.1 Å apart. There, at one mean-value k-point, away from Γ, VASP relaxed twelve defect structures with PBEsol, and then, with r²SCAN+rVV10, the best at each charge that the defect held. A relaxation stops, often at its first step in the second functional, once it is predicted to gain under 4 meV more in the first or 8 meV in the second, and that gain is counted. One that runs out of steps may have up to 50 meV left. The size correction (after Kumagai and Oba) uses a static permittivity of 6.0 to 16.1 by axis. Of two sites it is on the one that is lowest at a charge of +1, by 0.08 eV in PBEsol. Its other charges were started only there, and on another site its levels may differ.", "Only the nearest neighbours are listed, so longer bonds may be left out.", "The remaining notes are on the crystal's structure and ground state.", "Without spin–orbit coupling, a narrow gap in r²SCAN+rVV10 of a compound of Sb, Te, Hg or Tl can be too wide as well as too narrow.", "With spin–orbit coupling a gap in r²SCAN+rVV10 is usually too narrow, so it needn't be nearer the real one than the gap without."], "caution": "Some of these results are doubtful; see the notes after them.", "values": {"host_band_gap_eV": 1.09, "stable_charges": [1, 0], "transition_levels": [{"charges": "+1/0", "above_valence_band_eV": 0.06, "below_conduction_band_eV": 1.03}]}, "structure": {"cell": {"a": 3.373, "c": 20.91}, "sites": [["W", "1a", 0, 0, 0], ["W", "2h", "1/3", "2/3", 0.3295], ["Te", "2h", "1/3", "2/3", 0.0893], ["Se", "2g", 0, 0, 0.251], ["Se", "2g", 0, 0, 0.4079]], "relaxed_in": "r²SCAN+rVV10", "starting_structure": "a calculated one from the Alexandria database"}, "ground_state": {"method": "r²SCAN+rVV10", "program": "our DFT code", "energy_above_hull_meV_per_atom": 50, "magnetic_order": "none"}, "notes_on_the_results": {"notes": ["VASP then ran HSE06 on three of the defect's structures and on the perfect cell, with the atoms held. Those are the states that were stable in r²SCAN or might become so, and the hybrid hasn't tested any other charge. The valence-band top is the perfect cell's highest level, moved by HSE06's own step from its k-point to the true top, and the gap of 1.1 eV is HSE06's by our DFT code. These values leave out spin–orbit coupling, which narrows the ground state's gap by 0.24 eV. The step from the perfect cell's highest filled level to the valence-band top is 0.22 eV, by two HSE06 runs in our DFT code on r²SCAN+rVV10's structures: the perfect supercell at its one k-point, and the crystal's own cell on a k-mesh. Having only one k-point shifts that level, usually downwards through the exact exchange, and counting the step from it cancels that error.", "As the Fermi level rises through the gap, the defect's charge goes from +1 to 0. (+1/0) lies 0.06 eV above the valence-band top and 1.03 eV below the conduction-band bottom. No negative state was found to be stable in the gap (though the crossing (0/−1) lies only 0.08 eV inside the conduction band).", "At a charge of +1, it has 3 W at 2.26 Å, where Se had 3 W at 2.55 Å, and lies 0.5 Å off the site. At a charge of 0, with one unpaired electron and 80% of the atoms' spin on one W, it has 2 W at 2.16 Å, where Se had 3 W at 2.55 Å (of which 1 W is now 2.91 Å away), and lies 0.5 Å off the site.", "The level (+1/0) lies so near the valence-band top that the charge +1 may not be stable."]}, "run_times": {"this_property": ["Our DFT code, r²SCAN single point, 2 runs (9 atoms): 12 s (98 k-points) and 16 s (242 k-points) on 4 vCPUs (AMD EPYC).", "Our DFT code, r²SCAN single point with band energies, 2 runs (9 atoms, 98 k-points): 12 s (bands at 6 k-points) and 16 s (bands at 39 k-points) on 4 vCPUs (AMD EPYC).", "Our DFT code, HSE06 single point with band energies (9 atoms, 128 k-points, bands at 3 k-points): 1.8 min on 16 vCPUs (AMD EPYC).", "Our DFT code, r²SCAN single point with band energies (9 atoms, 162 k-points, bands at 4 k-points): 12 s on 4 vCPUs (AMD EPYC).", "Our DFT code, r²SCAN DFPT Γ-point phonons, permittivity and Born charges with their ground state (9 atoms, 242 k-points, further k-points of its own for the field's response): 75 s on 16 vCPUs (AMD EPYC).", "pydefect, finite-size charge corrections, 13 runs: 2 to 4 s each on 4 vCPUs, summing to 39 s.", "Our DFT code, HSE06 single point of the perfect supercell for the step to the valence-band top (81 atoms, 1 k-point): 68 s on 16 vCPUs (Intel Xeon).", "Our DFT code, HSE06 single point with band edges for the step to the valence-band top (9 atoms, 162 k-points): 18 s on 16 vCPUs (Intel Xeon).", "Its runs, timed or not, include those on the perfect crystal, and the semilocal search for the defect's structures."]}}